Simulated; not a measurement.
{"formula": "Ca2PdAuAs2", "space_group": "P-6m2", "property": "surface energy and work function", "of": {"face": "(1 0 -1 0)", "terminations": ["half a plane of PdAs, with AuAs at 1.24 Å beneath it as cut", "half a plane of PdAs, with 2 Ca at 1.24 Å beneath it as cut"]}, "method": {"name": "r²SCAN on a slab", "program": "dft", "known_error": "In our r²SCAN tests, work functions were 0.2 eV too low on average and up to 0.7 (37 faces of 16 crystals), and five elements' mean surface energies within 21% of measurement; compounds' are untested."}, "notes": ["The surface stress is rough: in our test on one face of a metal, it went from 0.8 to 1.9 N/m with the mesh and the thickness.", "The cut leaves half of one plane on each side, and a face that ends in a whole plane can have very different values.", "The slab's two sides differ, so its energy and stress are their means, and any pair of numbers is in the order of the terminations.", "The slab is bare and stoichiometric. A learned potential (PET-OMat) chose its cut and starting positions, from which r²SCAN relaxed it, with its middle held. A reconstruction may have been missed, and no other thickness was tried.", "The values leave out spin–orbit coupling."], "caution": "Some of these results are doubtful; see the notes after them.", "values": {"mean_surface_energy_J_per_m2": 1.09, "work_function_eV": [4.93, 4.01], "mean_tensile_surface_stress_averaged_over_directions_N_per_m": 0.8, "outer_atoms_move_out_from_slab_middle_A": [{"Pd": -0.27, "As": 0.5}, {"Pd": -0.24, "As": -0.09}]}, "structure": {"cell": {"a": 4.302, "c": 8.229}, "sites": [["Ca", "2g", 0, 0, 0.2401], ["Pd", "1c", "1/3", "2/3", 0], ["Au", "1f", "2/3", "1/3", 0.5], ["As", "1d", "1/3", "2/3", 0.5], ["As", "1e", "2/3", "1/3", 0]], "relaxed_in": "r²SCAN", "starting_structure": "a calculated one from the Open Quantum Materials Database", "slab": {"atoms": 48, "thickness_A": 14.9, "surface_cell": {"a": 8.6, "b": 9.29, "gamma": 62.4}}}, "ground_state": {"method": "r²SCAN", "program": "dft", "energy_above_hull_meV_per_atom": 0, "magnetic_order": "none"}, "notes_on_the_results": {"notes": ["Relaxing forms new Pd–As bonds of 2.47 Å in place of severed ones.", "It moves As atoms by up to 1.2 Å, so the values are of a face that has rearranged, and may no longer end as it was cut.", "The cut breaks 14.1 Ca–As (3.17 to 3.28 Å), 8.5 Ca–Pd (3.17 Å), 5.6 Ca–Au (3.28 Å), 4.2 Au–As (2.48 Å) and 4.2 Pd–As (2.48 Å) bonds per nm², for the two new faces together.", "Another cut of this face gives 1.08 J/m², as the mean of its two sides.", "Another cut of this face gives 1.14 J/m², as the mean of its two sides."]}, "run_times": {"this_property": ["The learned potential PET-OMat, first guess at the structure, which DFT may not use (6 atoms): 11 s on 4 vCPUs (AMD EPYC).", "The learned potential PET-OMat, screening and relaxations of candidate slabs, 3 runs (at most 112 atoms): from 49 s (1 face) to 6.7 min (13 faces) on 16 vCPUs (AMD EPYC), summing to 9.4 min.", "r²SCAN relaxation in a fixed cell, 7 runs (cell with vacuum): from 20 s (12 atoms, 81 k-points, 4 steps) to 4.2 min (48 atoms, 25 k-points, 8 steps) on 16 vCPUs (Intel Xeon), summing to 16 min.", "r²SCAN single point, 9 runs: from 26 s (12 atoms, 832 k-points) to 2.7 min (48 atoms, 49 k-points, cell with vacuum) on 16 vCPUs (Intel Xeon), summing to 13 min.", "r²SCAN single point, 4 runs: from 32 s (6 atoms, 1,352 k-points) to 2.6 min (6 atoms, 1,560 k-points) on 4 vCPUs (Intel Xeon), summing to 5.7 min.", "Together these used 11 vCPU-hours.", "These runs were for 7 cuts of its faces together."]}}